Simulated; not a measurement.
{"formula": "Ga2SiS", "space_group": "I-42d", "property": "point defect", "of": {"defect": "Ga vacancy"}, "method": {"name": "r²SCAN supercell at one k-point, searched from several starting structures in PBEsol, corrected for its size, and set against HSE06's band edges", "program": "VASP 6.6.1, with our DFT code for the band edges and the permittivity, and pydefect 0.10.1 for the correction"}, "notes": ["Charges from +1 to −3 were calculated, in a supercell of 48 atoms whose images lie 10.4 Å apart. There, at one mean-value k-point, away from Γ, VASP relaxed 25 defect structures with PBEsol, and then, with r²SCAN, the best at each charge that the defect held. A relaxation stops, often at its first step in the second functional, once it is predicted to gain under 4 meV more in the first or 8 meV in the second, and that gain is counted. One that runs out of steps may have up to 50 meV left. The size correction (after Kumagai and Oba) uses a static permittivity of 13.5 to 14.8 by axis.", "The remaining notes are on the crystal's structure and ground state.", "The gap in r²SCAN is typically 20 to 30% too narrow, by our tests."], "caution": "Some of these results are doubtful; see the notes after them.", "structure": {"cell": {"a": 5.536, "c": 11.236}, "sites": [["Ga", "8d", 0.2392, 0.25, 0.125], ["Si", "4a", 0, 0, 0], ["S", "4b", 0, 0, 0.5]], "relaxed_in": "r²SCAN", "starting_structure": "a calculated one from the Alexandria database"}, "values": {"host_band_gap_eV": 2.12, "stable_charges": [1, -1, -2, -3], "further_charges_may_be_stable": true, "transition_levels": [{"charges": "+1/-1", "above_valence_band_eV": 0.45, "below_conduction_band_eV": 1.67}, {"charges": "-1/-2", "above_valence_band_eV": 1.78, "below_conduction_band_eV": 0.33}, {"charges": "-2/-3", "above_valence_band_eV": 1.92, "below_conduction_band_eV": 0.19}], "formation_energy_with_fermi_level_at_valence_band_top_eV": {"+1": 1.71, "-1": 2.6, "-2": 4.38, "-3": 6.31}, "formation_energy_with_fermi_level_in_mid_gap_eV": 1.54, "growth_for_these_energies": {"favours_the_defect": "most", "chemical_potentials_from_elements_at_0_K_eV": {"Ga": 0.0}, "in_equilibrium_with": ["the phases into which the crystal would decompose, in its place", "elemental Ga"]}, "unpaired_electrons": {"+1": 0, "-1": 0, "-2": 1, "-3": 0}, "capture_of_a_carrier": {"charge_before": -2, "captures": "hole", "zero_phonon_line_eV": 1.78, "relaxation_energy_eV": 0.43, "mean_phonon_energy_meV": 18, "huang_rhys_factor": 23.6, "classical_barrier_to_nonradiative_capture_eV": 1.05, "emission_peak_if_radiative_eV": 1.35, "emission_width_at_300_K_eV": 0.36}}, "ground_state": {"method": "r²SCAN", "program": "our DFT code", "energy_above_hull_meV_per_atom": 51, "magnetic_order": "none"}, "notes_on_the_results": {"notes": ["Aligned by the mean electrostatic potential, HSE06's valence-band top lies 0.23 eV below r²SCAN's, and its conduction-band bottom 0.19 eV above r²SCAN's, whose gap is 1.70 eV with the supercell's settings. Unless it is said below, a deep level stays put while those edges move, so its depth changes by that edge's shift.", "The level (+1/−1) takes more than one electron at once (negative U), and there the charge 0 lies 0.40 eV higher by a hydrogen-like estimate.", "At a charge of −3, its 2 nearest Si (at first 2.38 Å away) move about 0.6 Å inwards, and its 2 nearest S (at first 2.44 Å away) move about 0.1 Å outwards. At a charge of −2, with one unpaired electron and 64% of the atoms' spin on two Si and two Ga, its 2 nearest Si (at first 2.38 Å away) move about 0.55 Å inwards, and its 2 nearest S (at first 2.44 Å away) move about 0.05 Å outwards. At a charge of −1, its 2 nearest Si (at first 2.38 Å away) move about 0.55 Å inwards, and its 2 nearest S (at first 2.44 Å away) move about 0.1 Å outwards, and two Si have formed a bond of 2.47 Å. At a charge of +1, one S atom nearby moves 2.0 Å, into the empty site, and then has 2 Si at 2.21 Å.", "These energies put the crystal 51 meV per atom above its competing phases of other formulas, so it is taken as level with them, which narrows the chemical potentials' range or fixes them.", "At a charge of −2 the defect can capture a hole from the valence-band top, which frees 1.78 eV. The atoms then move, by 6.8 amu^½ Å in mass-weighted distance, and give 0.43 eV to phonons, so the emission peaks at 1.35 eV. Of that relaxation, 0.04 eV is the correction for the cell's size, mostly for the ions' polarisation beyond it. The motion and its forces are only those within the cell. By the forces that set off that motion, the phonons' mean energy is 18 meV, and so the Huang–Rhys factor is 24. That makes the band 0.21 eV wide at half its height in the cold, and 0.36 eV at 300 K. The two states' parabolas cross 1.1 eV up, which is the classical barrier to capture without light. Any error in HSE06's gap passes into these energies. Stiff modes rule the phonons' mean energy, so the Huang–Rhys factor is a lower bound. In our tests in GaN, this method's emission peaks were 0.15 to 0.9 eV too low.", "At a charge of −1 or above, the vacancy's holes can bond the anions around it in many ways. So further starting structures brought those anions together, or moved one towards the empty site. The most promising new structures, if any, were also relaxed in r²SCAN, and count where it finds them clearly lower. A still lower one isn't ruled out. That near the conduction-band bottom, and at so high a charge, (−2/−3) may not lie in the gap at all, given the error of the correction for the cell's size.", "These further numbers aren't settled. At a charge of −2 the search for a trapped hole found one that is bound by 1.84 eV, but only 15% of it lies on its leading atom. The distortion that traps the hole costs 0.23 eV, so that its light would peak at 0.05 eV.", "With the Fermi level at the valence-band top, Si on Ga's site and a distant vacancy of Si together cost 0.7 eV less, so there this vacancy may turn into such a pair.", "With the Fermi level less than 0.01 eV below the conduction-band bottom its energy is below zero, so it would form until it had pushed the Fermi level back. No growth is in equilibrium with so unstable a crystal. Its own atoms' chemical potentials are on average 0.05 eV higher than those that are used, and one element's may be many times that, which would shift the formation energies, but not the levels.", "The size correction reaches 1.6 eV, so the energy at a charge of −3 is less sure. The charge −2 is stable by only 0.07 eV, which is within this method's error, so it may not be stable at all. Only the nearest neighbours are listed, so longer bonds may be left out."], "on_the_method": {"known_error": "This sort of defect wasn't checked systematically, but donors' levels deeper than 0.1 eV were 0.4 eV from measured ones on average, and anion vacancies' 0.6 eV; formation energies were 0.5 eV off for Schottky and Frenkel pairs, nearly all in halides, and a like calculation of neutral oxygen vacancies was 0.8 eV off."}}, "run_times": {"this_property": ["Our DFT code, r²SCAN single point (8 atoms, 75 k-points): 6 s on 4 vCPUs (AMD EPYC).", "Our DFT code, HSE06 single point with band energies (8 atoms, 75 k-points, bands at 2 k-points): 42 s on 16 vCPUs (AMD EPYC).", "Our DFT code, r²SCAN single point with band energies (8 atoms, 147 k-points, bands at 4 k-points): 6 s on 4 vCPUs (Intel Xeon 6975P-C).", "Our DFT code, r²SCAN DFPT Γ-point phonons, permittivity and Born charges with their ground state (8 atoms, 5×5×5 k-mesh, 9×9×9 k-mesh for the density and further k-points of its own for the field's response): 46 s on 16 vCPUs (AMD EPYC).", "pydefect, finite-size charge corrections, 34 runs: 1 to 4 s each on 4 vCPUs, summing to 73 s.", "Its runs, timed or not, include those on the perfect crystal, and any on an element, but not those behind its hull of competing phases."]}}